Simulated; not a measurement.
{"formula": "Ti5Pd4Zn", "space_group": "Pmmm", "property": "electric field gradients and quadrupole couplings", "method": {"name": "r²SCAN", "program": "our DFT code", "known_error": "In our tests on 74 crystals, none a known magnet or with a U, 83 quadrupole couplings lay typically 10% from the measured ones, but small ones can be far off, and in four salts with nearly degenerate d orbitals Fe's Mössbauer splittings were mostly 1.6 to 3 times too large."}, "notes": ["The gradients are for atoms at rest. Vzz is the tensor's principal value of largest size. A coupling is the size of eQVzz/h, for the isotope's tabulated quadrupole moment Q (Stone, IAEA, INDC(NDS)-0833, 2021). A site's number counts its element's sites in the structure's order.", "The gradients are those of the magnetic state, whose order, uneven filling of the orbitals or slight distortion can give a site a gradient or an asymmetry that the structure's symmetry forbids. Where it makes a site's atoms differ, the largest is given. An NQR line leaves out the hyperfine field of that order, which would split it.", "The remaining notes are on the crystal's structure and ground state.", "r²SCAN can give a metal moments that are too large, or that the real one lacks, and can choose the wrong order."], "caution": "Some of these results are doubtful; see the notes after them.", "structure": {"cell": {"a": 2.83, "b": 3.859, "c": 14.12}, "sites": [["Ti", "1a", 0, 0, 0], ["Ti", "2q", 0, 0, 0.2003], ["Ti", "2q", 0, 0, 0.4018], ["Pd", "2t", 0.5, 0.5, 0.1003], ["Pd", "2t", 0.5, 0.5, 0.3019], ["Zn", "1h", 0.5, 0.5, 0.5]], "relaxed_in": "r²SCAN", "starting_structure": "a calculated one from the Alexandria database"}, "values": {"sites": {"Ti1": {"Vzz_1e21_V_per_m2": 0.5, "asymmetry": 0.08, "isotope": "49Ti", "quadrupole_coupling_size_MHz": 2.96, "highest_NQR_line_MHz": 0.634}, "Ti2": {"Vzz_1e21_V_per_m2": 0.71, "asymmetry": 0.66, "isotope": "49Ti", "quadrupole_coupling_size_MHz": 4.24, "highest_NQR_line_MHz": 0.866}, "Ti3": {"Vzz_1e21_V_per_m2": 1.02, "asymmetry": 0.13, "isotope": "49Ti", "quadrupole_coupling_size_MHz": 6.11, "highest_NQR_line_MHz": 1.31}, "Pd1": {"Vzz_1e21_V_per_m2": 0.76, "asymmetry": 0.68, "isotope": "105Pd", "quadrupole_coupling_size_MHz": 12.1, "highest_NQR_line_MHz": 3.37}, "Pd2": {"Vzz_1e21_V_per_m2": null}, "Zn": {"Vzz_1e21_V_per_m2": -4.67, "asymmetry": 0.31, "Vzz_axis": "along b", "isotope": "67Zn", "quadrupole_coupling_size_MHz": 13.8, "highest_NQR_line_MHz": 4.06}}}, "ground_state": {"method": "r²SCAN", "program": "our DFT code", "energy_above_hull_meV_per_atom": 41, "magnetic_order": "antiferromagnetic"}, "notes_on_the_results": {"notes": ["In 10²¹ V/m², Vzz comes out as −0.14 (asymmetry 0.93) at Pd2. That isn't given as a value, since it changes much with the k-points.", "The gradient at Pd1 is what is left of large parts that cancel. In our repeats of gradients over 0.3 × 10²¹ V/m² that passed our other checks, our DFT code's and VASP's sizes differed by over a quarter at 3 of 36 sites of Pd and 12 of 55 of Pt.", "At Ti1, Ti2, Ti3 and Pd1, a coarser mesh of k-points may change the gradient by up to a quarter, or by 0.04 × 10²¹ V/m² where it is small.", "Where the asymmetry is near 1, Vzz's sign and axis say little.", "The remaining notes are on the crystal's structure and ground state.", "The crystal's relaxation began in space group P4/mmm with 10 atoms in the primitive cell, and didn't keep that symmetry."]}, "run_times": {"this_property": ["Our DFT code, r²SCAN single point with electric field gradients, 2 runs (20 atoms, spin-polarised): 57 s (312 k-points) and 1.9 min (616 k-points) on 16 vCPUs (Intel Xeon)."]}}